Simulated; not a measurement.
{"formula": "In3NpBr7", "space_group": "Cm", "property": "relaxed structure and formation energy", "method": {"name": "r²SCAN+rVV10", "program": "dft", "known_error": "On compounds of Pa to Cm in our tests, with or without rVV10, it missed over 50 measured formation enthalpies by 0.07 to 0.08 eV per atom and 147 volumes by 2.2% on average."}, "notes": ["The values with spin–orbit coupling rest on a further run, with no atom moved and the spins started along c. All the others leave it out. With Pa to Cm we haven't tested the coupling's effect on the formation energy against measurement, and it can differ much between functionals and between programs.", "The hull is built from a list of measured and predicted phases of these elements, in the same method. Most of those were relaxed by a learned potential and then loosely by DFT, which in a few left the potential's cell as it was.", "In our tests the cohesive energies of Th to Cm missed by up to 1 eV per atom.", "A label such as In1 counts that element's sites, in the structure's order.", "The formation energy is relative to fcc In, α-Np and solid Br₂.", "Our list of phases has no other structure of this formula, so none was compared.", "A partly filled 5f shell has several states in r²SCAN, and a calculation can end in one that is up to 0.1 eV per atom above the lowest, with another gap and another ranking of the magnetic orders.", "The moments on neptunium are the spins alone, without the orbital moment, which opposes the spin and is usually as large or larger. The real moments on neptunium, and their order, may be quite different, or they may vanish.", "Neptunium has no stable isotope, so this crystal is radioactive.", "r²SCAN+rVV10 can choose the wrong magnetic order, or give one to a crystal that really has none."], "caution": "Some of these results are doubtful; see the notes after them.", "structure": {"cell": {"a": 11.257, "b": 9.341, "c": 9.132, "beta": 128.99}, "sites": [["In", "2a", 0, 0, 0], ["In", "4b", 0.0013, 0.306, 0.4067], ["Np", "2a", 0.4275, 0, 0.8494], ["Br", "2a", 0.0909, 0, 0.4689], ["Br", "2a", 0.2521, 0, -0.0355], ["Br", "2a", 0.6572, 0, 0.8183], ["Br", "4b", 0.1167, 0.3126, 0.1604], ["Br", "4b", 0.3631, 0.2753, 0.6712]], "relaxed_in": "r²SCAN+rVV10", "before_relaxation": {"source": "a calculated one from the Alexandria database", "space_group": "Cm", "cell": {"a": 11.542, "b": 9.711, "c": 9.075, "beta": 125.82}, "sites": [["In", "2a", 0, 0, 0], ["In", "4b", 0.0256, 0.2931, 0.4684], ["Np", "2a", 0.4438, 0, 0.9049], ["Br", "2a", 0.1224, 0, 0.5819], ["Br", "2a", 0.299, 0, 0.0683], ["Br", "2a", 0.6534, 0, 0.8376], ["Br", "4b", 0.1191, 0.3098, 0.1882], ["Br", "4b", 0.374, 0.2585, 0.7066]]}}, "values": {"formation_energy_eV_per_atom": -1.114, "energy_above_hull_meV_per_atom": 120, "cohesive_energy_eV_per_atom": 3.23, "band_gap_eV": 0.43, "gap_is_direct": false, "least_direct_gap_eV": 0.45, "density_g_per_cm3": 5.08, "volume_Å3_per_atom": 33.93, "magnetic_order": "ferromagnetic", "kind_of_order_is_decided_in_this_method": false, "net_moment_μB_per_formula_unit": 3.0, "formation_energy_with_spin_orbit_eV_per_atom": -1.11, "band_gap_with_spin_orbit_eV": 0.39, "dimensions_of_bonding": 3, "is_polar": true, "nearest_neighbours_Å": {"Np–Br": 2.76, "In–Br": 2.97}, "neighbours": {"In1": "6 Br (1 at 3.05, 1 at 3.10 and 4 at 3.16 Å) [1 more Br at 3.72 Å]", "In2": "7 Br at 2.97 to 3.68 Å and 1 In at 3.62 Å", "Np": "7 Br at 2.76 to 3.14 Å", "Br1": "2 In at 2.97 Å and 1 Np at 3.14 Å", "Br2": "1 Np at 2.76 Å and 1 In at 3.05 Å", "Br3": "1 Np at 2.77 Å and 3 In (1 at 3.10 and 2 at 3.49 Å)", "Br4 and Br5": "1 Np at 2.84 to 2.88 Å and 2 In at 3.16 to 3.23 Å"}, "lowest_mixture_of_other_formulas": [{"formula": "In2NpBr5", "space_group": "Pnma", "share_of_atoms": 0.727, "formation_energy_eV_per_atom": -1.352, "structure_is_from": "Alexandria"}, {"formula": "InBr3", "space_group": "C2/m", "share_of_atoms": 0.151, "formation_energy_eV_per_atom": -1.007, "structure_is_from": "the Materials Project"}, {"formula": "In7Br9", "space_group": "Pa-3", "share_of_atoms": 0.121, "formation_energy_eV_per_atom": -0.812, "structure_is_from": "the Materials Project"}], "energy_above_that_mixture_meV_per_atom": 120}, "notes_on_the_results": {"notes": ["DFT reaches this structure both by itself and after a learned potential has taken the relaxation's first steps. No distortion of lower symmetry was looked for, except any that an order of spins or orbitals brings, so the crystal may be unstable against one.", "The crystal's relaxation moved far from the starting structure.", "Through its 6 Br, In1 shares edges with 4 In and 2 Np, and corners with 4 In (In–Br–In 94 to 127°) and 2 Np. Through its 7 Br, In2 shares edges with 5 In and 3 Np, and corners with 3 In and 1 Np. Through its 7 Br, Np shares edges with 8 In, and corners with 4 In.", "The magnetic order is undecided, since the states that were compared may fill their orbitals differently.", "The band gap is indirect, from Γ to the zone-boundary point k = (1, 0, −0.5). Both edges of the gap belong to the majority spin. The least direct gap within one spin lies at Γ. r²SCAN puts the filled 5f levels of neptunium too high and the empty ones too low, so the real gap may be much wider than r²SCAN's, as it was by 1.5 to 2 eV in our tests of three dioxides. Here k is in the reciprocal axes of the conventional cell.", "Spin–orbit coupling changes the gap by at most a third, and on average narrows the direct gaps by under a third of the least one, so the bands are taken not to be inverted by it."]}, "run_times": {"relaxation_and_ground_state": ["The learned potential PET-OMat, first guess at the structure, which DFT may not use (11 atoms): 12 s on 4 vCPUs (AMD EPYC).", "r²SCAN+rVV10 single point, 4 runs (11 atoms, spin-polarised): from 2.1 min (36 k-points, light settings) to 4.5 min (24 k-points) on 4 vCPUs (Intel Xeon), summing to 13 min.", "r²SCAN+rVV10 single point, 16 runs (spin-polarised): from 18 s (11 atoms, 45 k-points, light settings) to 5.7 min (11 atoms, 128 k-points) on 16 vCPUs, summing to 27 min.", "r²SCAN+rVV10 relaxation, 6 runs (spin-polarised): from 2.9 min (11 atoms, 24 k-points, 8 steps) to 11 min (11 atoms, 45 k-points, 14 steps) on 16 vCPUs, summing to 31 min.", "r²SCAN+rVV10 relaxation, 2 runs (22 atoms, spin-polarised): 6.5 min (50 k-points, 2 steps) and 6.9 min (30 k-points, 4 steps) on 32 vCPUs (Intel Xeon).", "r²SCAN+rVV10 single point with band energies, 3 runs (11 atoms, spin-polarised): from 98 s (36 k-points, bands at 14 k-points) to 3.8 min (100 k-points, bands at 22 k-points) on 16 vCPUs (Intel Xeon), summing to 8.5 min.", "r²SCAN+rVV10+SOC single point with band energies, 2 runs (11 atoms, 36 k-points): 3.9 min (bands at 14 k-points) and 6.9 min (with a search for the band edges over many further k-points) on 16 vCPUs.", "Together these used 29 vCPU-hours."]}}